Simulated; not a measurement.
{"formula": "Na2AgNpS4", "space_group": "P2/m", "property": "altermagnetism and spin splitting", "method": {"name": "r²SCAN", "program": "dft", "known_error": "Its classing of a given order agreed with a second analysis for all 137 antiferromagnets in our tests, so it is as sure as the calculated order and structure."}, "notes": ["These values belong to the calculated collinear order, which may well not be the real one, and another order would have others.", "The values leave out spin–orbit coupling.", "The remaining notes are on the crystal's structure and ground state.", "A partly filled 5f shell has several states in r²SCAN, and a calculation can end in one that is up to 0.1 eV per atom above the lowest, with another gap and another ranking of the magnetic orders.", "The moments on neptunium are the spins alone, without the orbital moment, which opposes the spin and is usually as large or larger. The real moments on neptunium, and their order, may be quite different, or they may vanish.", "r²SCAN puts the filled 5f levels of neptunium too high and the empty ones too low, which can close a gap.", "r²SCAN can give a metal moments that are too large, or that the real one lacks, and can choose the wrong order."], "caution": "The crystal's structure or ground state is in some doubt; see the notes after the results.", "values": {"is_altermagnet": false, "largest_spin_moment_within_a_sphere_μB": 2.83}, "structure": {"cell": {"a": 6.443, "b": 4.013, "c": 7.041, "beta": 107.75}, "sites": [["Na", "1a", 0, 0, 0], ["Na", "1e", 0.5, 0.5, 0], ["Ag", "1f", 0, 0.5, 0.5], ["Np", "1g", 0.5, 0, 0.5], ["S", "2m", 0.253, 0, 0.7318], ["S", "2n", 0.2554, 0.5, 0.276]], "relaxed_in": "r²SCAN", "starting_structure": "a calculated one from the Alexandria database"}, "ground_state": {"method": "r²SCAN", "program": "dft", "energy_above_hull_meV_per_atom": 77, "magnetic_order": "antiferromagnetic", "kind_of_order_is_decided_in_this_method": false}, "notes_on_the_results": {"notes": ["In the calculated order, spins are parallel out to 6.44 Å, and opposed in all of the Np–Np pairs at 7.04 Å and in none at 7.59 Å. The real crystal's pattern can be another.", "It isn't an altermagnet, since a translation takes one spin's atoms to the other's, which makes the two spins' bands the same at every k-point. None of the orders that were searched is one.", "The remaining notes are on the crystal's structure and ground state.", "The magnetic order is undecided, since the lowest states are too close to rank with confidence.", "The ground state's bands, in r²SCAN, touch or overlap only slightly, and that functional can close a real gap."]}}